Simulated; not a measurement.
{"formula": "GaAl3O6", "space_group": "R-3", "property": "surface energy and band edges", "of": {"face": "(0 0 0 1)", "terminations": ["Al, with 3 O at 0.84 Å, Al at 1.69 Å and Al at 2.13 Å beneath it as cut", "Ga, with 3 O at 0.81 Å beneath it as cut"]}, "method": {"name": "r²SCAN on a slab, with HSE06 for the band edges that are marked so", "program": "dft", "known_error": "In our tests on ten faces, ionisation energies were on average 0.4 eV off in HSE06 and 0.8 in r²SCAN, and up to 1.1 and 1.7 too low (MgO), and seven faces' affinities 0.3 and 0.4 eV off on average, and up to 0.9 and 1.2; the surface energy is untested."}, "notes": ["The band edges are the crystal's own, and leave out the face's states in the gap, which either side may hold.", "The cut breaks 14.9 Al–O (2.00 Å) and 14.9 Ga–O (2.06 Å) bonds per nm², for the two new faces together.", "The slab's two sides differ, so its energy and stress are their means, and any pair of numbers is in the order of the terminations.", "The slab is bare and stoichiometric. A learned potential (PET-OMat) chose its cut and starting positions, from which r²SCAN relaxed it, with its middle held. A reconstruction may have been missed.", "The remaining notes are on the crystal's structure and ground state.", "The gap in r²SCAN is typically 20 to 30% too narrow, by our tests."], "structure": {"cell": {"a": 4.816, "c": 26.233}, "sites": [["Ga", "6c", 0, 0, 0.0722], ["Al", "6c", 0, 0, 0.1751], ["Al", "6c", 0, 0, 0.3246], ["Al", "6c", 0, 0, 0.4272], ["O", "18f", 0.0011, 0.3114, 0.1259], ["O", "18f", 0.0115, 0.7051, 0.3746]], "relaxed_in": "r²SCAN", "starting_structure": "an ordered model of a disordered alloy, made by putting other elements into a structure from the Materials Project or the Crystallography Open Database and relaxing it with the learned potential PET-OMat", "slab": {"atoms": 60, "thickness_A": 26.2, "surface_cell": {"a": 4.82, "b": 4.82, "gamma": 120.0}}}, "values": {"mean_surface_energy_J_per_m2": 1.52, "ionisation_energy_eV": [7.1, 6.57], "electron_affinity_eV": [1.28, 0.74], "ionisation_energy_hse06_eV": [7.86, 7.23], "electron_affinity_hse06_eV": [0.97, 0.34], "filled_surface_states_above_valence_top_eV": 0.13, "empty_surface_states_below_conduction_bottom_eV": 1.25, "mean_tensile_surface_stress_averaged_over_directions_N_per_m": -3.5, "outer_atoms_move_out_from_slab_middle_A": [{"Al": -0.75}, {"Ga": -0.6}]}, "ground_state": {"method": "r²SCAN", "program": "dft", "energy_above_hull_meV_per_atom": 13, "magnetic_order": "none"}, "run_times": {"this_property": ["The learned potential PET-OMat, first guess at the structure, which DFT may not use (20 atoms): 9 s on 4 vCPUs (AMD EPYC).", "The learned potential PET-OMat, screening and relaxations of candidate slabs, 4 runs: from 84 s (at most 128 atoms, 1 face) to 6.2 min (at most 128 atoms, 12 faces) on 16 vCPUs (Intel Xeon), summing to 13 min.", "r²SCAN single point, 11 runs (cell with vacuum): from 7 s (60 atoms, 6 k-points) to 31 s (100 atoms, 15 k-points) on 16 vCPUs (AMD EPYC), summing to 2.7 min.", "r²SCAN single point, 5 runs: from 10 s (20 atoms, 70 k-points) to 21 s (40 atoms, 25 k-points, cell with vacuum) on 4 vCPUs (AMD EPYC), summing to 69 s.", "r²SCAN relaxation in a fixed cell, 8 runs (cell with vacuum): from 11 s (40 atoms, 16 k-points, 5 steps) to 32 s (100 atoms, 8 k-points, 5 steps) on 16 vCPUs (AMD EPYC), summing to 3.0 min.", "r²SCAN single point with band energies, 4 runs (cell with vacuum): from 21 s (60 atoms, 25 k-points, bands at 14 k-points) to 69 s (100 atoms, 10 k-points, bands at 22 k-points) on 16 vCPUs (AMD EPYC), summing to 3.4 min.", "r²SCAN single point with band energies, 2 runs (20 atoms, bands at 1 k-point): 5 s (49 k-points) and 6 s (32 k-points) on 4 vCPUs (AMD EPYC).", "HSE06 single point with band energies (20 atoms, 32 k-points, bands at 1 k-point): 14 s on 16 vCPUs (AMD EPYC).", "HSE06 single point, 4 runs (cell with vacuum): from 76 s (40 atoms, 9 k-points) to 6.9 min (60 atoms, 6 k-points) on 16 vCPUs (AMD EPYC), summing to 21 min.", "Together these used 12 vCPU-hours.", "These runs were for 4 cuts of its faces together."]}}